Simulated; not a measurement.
{"formula": "Ca6AuIn2", "space_group": "P4_2/mnm", "property": "barrier to an atom's migration", "of": {"atom": "Ca", "mechanism": "interstitial", "path": "the easiest that leads in all three directions"}, "method": {"name": "r²SCAN in a supercell, on paths from nudged elastic bands in the learned potential PET-MAD", "program": "The DFT code, with UPET 0.3.1 and ASE 3.30 for the paths", "known_error": ""}, "notes": ["The barrier is the least energy, above the lowest form of one isolated interstitial, at which the hops that were found join into one network in three directions. The energy to make the interstitial, its binding to other defects, and zero-point motion are left out.", "The supercell has 72 atoms and repeats every 14.5 Å, with the crystal's lattice held. The interstitial is neutral, since the crystal is a metal.", "The potential's own figures and the hops' lengths come from structures that the learned potential PET-MAD relaxed and DFT didn't. The potential was trained on r²SCAN.", "An element's sites are numbered in the order in which the structure lists them.", "The search follows a limited number of forms and hops, and can miss a lower path.", "Fixed settings of the search for hops, unless a run says otherwise: BFGS relaxes the defect's forms to 0.015 eV/Å or for 150 steps, whichever comes first. Each hop is first relaxed halfway along, in up to 5 of the roomiest ways past the atoms in between. Only hops that may bear on a barrier, and a few more, get a band, by one of those ways. Another way gets one only if its middle lies below that band's top, so a lower way can be missed. A band starts with 5 to 9 images between its ends, and has springs of 1 eV/Å² and the improved tangent. FIRE moves it to 0.3 eV/Å or for 25 steps, and then, with its top image climbing and looser limits for the others, to 0.04 eV/Å or for 80 steps. A band that passes a resting place is split there. A top image that hasn't settled is then moved on its own, by BFGS. A hop is given up if its ends relax to other places, if over 0.12 eV/Å is left on its top image, or if an atom jumps over 2.2 Å between images. In a larger cell BFGS relaxes each form and saddle to 0.01 eV/Å or for 110 steps, with a saddle kept from moving along its unstable mode, or along its band if none is found. It counts as lost there if its fastest atom's distance to one of its 4 nearest neighbours changes by over 0.3 Å. Any band still running 120 minutes into the search is stopped, and so is any relaxation at 180 minutes.", "Fixed settings of the denser bands in PET-MAD: up to 12 hops that still have no saddle, and may decide the easiest path or the barrier that was asked for, get such bands from two starts, and keep the lower. Those have 7 to 35 images between their ends, whatever number the run has set, and springs of 5 eV/Å². FIRE moves them whole for up to 250 steps, and only then do their top images climb, by BFGS. They are given up 220 minutes into the search, and in this potential the search's other two limits on time are 180 minutes longer than usual.", "Fixed settings of DFT's correction of a hop: it takes up to 10 quasi-Newton steps, which start from the potential's force constants and move no atom over 0.2 Å. They end once the next is predicted to change the energy by under 0.02 eV, or 0.06 after the last that is allowed, and that change is added. A saddle whose first forces reach 0.15 eV/Å (rms) is also tested by a step off it, if any step is left.", "The values leave out spin–orbit coupling."], "values": {"barrier_in_all_three_directions_eV": 0.2, "hops_calculated_in_DFT": [{"between": "form A and form B", "atoms_move_by_Å": [1.25, 1.16], "saddle_above_the_lowest_form_eV": 0.1}, {"between": "form B and form B", "atoms_move_by_Å": [1.77, 1.74, 1.74], "saddle_above_the_lowest_form_eV": 0.2}], "energy_above_the_lowest_form_eV": {"form A": 0.0, "form B": 0.1, "form C": 0.11}, "neighbours_of_the_atom_that_moves_farthest": {"at_the_limiting_saddle": "1 Au at 2.74 Å, 2 In at 3.06 Å and 6 Ca at 3.12 to 3.56 Å", "nearest_other_atom_there": "Ca at 3.76 Å", "nearest_Au_there_had_they_not_moved": "1.75 Å"}, "by_the_learned_potential_alone": {"barrier_in_all_three_directions_without_size_correction_eV": 0.15, "energies_along_the_limiting_hop_without_size_correction_eV": [0.04, 0.07, 0.12, 0.15, 0.12, 0.08, 0.05], "limiting_hop_bows_by_Å": 0.0}}, "structure": {"cell": {"a": 10.226, "c": 5.359}, "sites": [["Ca", "4f", 0.384, 0.384, 0], ["Ca", "8i", 0.0349, 0.2983, 0], ["Au", "2a", 0, 0, 0], ["In", "4g", 0.2865, 0.7135, 0]], "relaxed_in": "r²SCAN", "starting_structure": "a calculated one from the Alexandria database"}, "ground_state": {"method": "r²SCAN", "program": "dft", "energy_above_hull_meV_per_atom": 17, "magnetic_order": "none"}, "notes_on_the_results": {"notes": ["As the potential relaxes it in this supercell, without DFT, the interstitial can rest in several forms. Form A is at (0.00, 0.50, 0.25), with 4 Ca at 3.14 to 3.18 Å and 4 In at 3.61 to 3.73 Å. Form B, which is 0.03 eV higher, is a pair of Ca atoms 2.99 Å apart, in place of one on a site of Ca2. Form C, which is 0.04 eV higher, is at (0.00, 0.50, 0.00), with 2 Ca at 3.02 Å and 2 In at 3.46 Å. Form D, which is 0.49 eV higher, is a pair of Ca atoms 2.93 Å apart, in place of one on a site of Ca1.", "For the lowest interstitial and the other forms, DFT's energy is that of a structure which the potential relaxed and DFT didn't, since DFT's forces on it were already small.", "The barrier isn't corrected for the strain between the defect and its periodic copies, which is often worth 0.1 eV. The potential's correction, from a cell of 288 atoms (20.4 Å), wasn't applied, since it would cancel over half of the barrier: it is −0.12 eV. With the larger cell's energies, the potential's own barrier would go from 0.15 to 0.08 eV. No elastic band was run there, and its forms and saddles were only relaxed again, so one of them may have turned into another.", "On the potential's interstitial and saddle, r²SCAN found forces of 0.04 eV/Å (rms). Relaxing the saddle in r²SCAN moved atoms by up to 0.09 Å. That took 1 step for the saddle.", "Of 16 candidate hops, the potential has a finished band for 4. The search dropped 1 of the 16 beforehand, for lying over about 5 eV halfway or for sliding to another resting place. With no correction for the cell's size, it has the limiting hop's top at 0.15 eV. The lowest hop that this calculation left to the potential is one from form A to form C, of 1.26 Å along c, with its top at 0.05 eV. Those with no finished band include one from form B to form C, of 1.25 Å, whose roughly relaxed middle lies at 0.08 eV.", "The easiest path, which crosses the crystal along c, takes 0.05 eV with a size correction, by a calculation that rests partly on structures which only the potential relaxed.", "In the supercell the potential has 0.05 eV for the saddle that limits its own easiest path, and on the same structures, with no atom moved, a second potential, PET-OMat, has 0.09 eV."]}, "run_times": {"this_property": ["The learned potential PET-MAD, relaxations and nudged elastic bands for an interstitial's hops, then single points of the smaller cell in PET-OMat (73 atoms, at least 4 paths, minima and saddles relaxed again with 289 atoms): 4.9 min on 16 vCPUs (Intel Xeon).", "The learned potential PET-MAD, finite-difference Hessian to precondition DFT's steps, 5 runs (73 atoms): 41 to 44 s each on 4 vCPUs (Intel Xeon), summing to 3.5 min.", "r²SCAN single point, 7 runs (73 atoms, 3×3×3 k-mesh): 67 s to 6.7 min each on 16 vCPUs, summing to 24 min.", "Together these used 7.9 vCPU-hours."]}}